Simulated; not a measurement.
{"formula": "C8H9NOS", "space_group": "P-1", "property": "spin–orbit splittings at the band edges", "method": {"name": "r²SCAN with spin–orbit coupling", "program": "dft", "known_error": "In our tests on 11 semiconductors with no atom heavier than tellurium, r²SCAN's split-off energies were typically 5% under the measured ones (in Carrier and Wei, arXiv:cond-mat/0403409), while its gaps are usually too narrow, and its spin splittings have had only one test against measurement (Sakano et al., arXiv:1205.3005)."}, "notes": ["The bands, and so the gap, were made self-consistent with spin–orbit coupling, with no atom moved.", "The crystal has an inversion, which with time reversal keeps every level twofold, so no band's spins are split.", "Coordinates of k are in the reciprocal axes of the conventional cell.", "The remaining notes are on the crystal's structure and ground state.", "In a crystal of molecules, the gap in r²SCAN+rVV10 was typically 35 to 45% narrower than by G₀W₀ in our tests."], "structure": {"cell": {"a": 5.693, "b": 8.12, "c": 9.555, "alpha": 63.28, "beta": 76.71, "gamma": 83.33}, "sites": [["C", "2i", -0.0053, 0.2823, 0.4912], ["C", "2i", 0.0659, 0.2071, 0.228], ["C", "2i", 0.1458, 0.7039, 0.7337], ["C", "2i", 0.1803, 0.6665, 0.6017], ["C", "2i", 0.2047, 0.1923, 0.4524], ["C", "2i", 0.2408, 0.1541, 0.3215], ["C", "2i", 0.2858, 0.207, 0.9742], ["C", "2i", 0.3353, 0.6442, 0.1401], ["H", "2i", 0.0329, 0.9146, 0.903], ["H", "2i", 0.0315, 0.6891, 0.4059], ["H", "2i", 0.2808, 0.664, 0.8074], ["H", "2i", 0.2356, 0.5601, 0.1124], ["H", "2i", 0.2351, 0.77, 0.1321], ["H", "2i", 0.3441, 0.5966, 0.5716], ["H", "2i", 0.341, 0.1509, 0.5252], ["H", "2i", 0.4012, 0.0815, 0.2914], ["H", "2i", 0.3759, 0.5663, 0.2591], ["O", "2i", 0.4453, 0.3104, 0.979], ["N", "2i", 0.0959, 0.1647, 0.0958], ["S", "2i", 0.3116, 0.1423, 0.8275]], "relaxed_in": "r²SCAN+rVV10", "starting_structure": "a measured one from the Crystallography Open Database"}, "values": {"r²SCAN_gap_without_the_coupling_eV": 3.68, "r²SCAN_gap_with_the_coupling_eV": 3.68, "valence_top_at": "near k = (0.4, 0.52, 0.48)", "conduction_bottom_at": "near k = (0.42, 0.25, 0.42)", "valence_spin_splitting_meV": 0, "valence_spin_splitting_coefficient_α_eV_Å": 0, "conduction_spin_splitting_meV": 0, "conduction_spin_splitting_coefficient_α_eV_Å": 0}, "ground_state": {"method": "r²SCAN+rVV10", "program": "dft", "energy_above_hull_meV_per_atom": 189, "magnetic_order": "none"}, "notes_on_the_results": {"notes": ["Without the coupling, neither edge is a threefold level that lies clear of the other bands, so no split-off energy is given.", "The remaining notes are on the crystal's structure and ground state.", "Its volume ends 7% smaller than in the measured structure from which it began. The calculation leaves out thermal and zero-point expansion."]}, "run_times": {"this_property": ["r²SCAN single point, 2 runs (40 atoms): 5 s (36 k-points) and 10 s (112 k-points) on 16 vCPUs (AMD EPYC).", "r²SCAN single point with band energies, 3 runs (40 atoms, 36 k-points): from 4 s (bands at 15 k-points) to 14 s (bands at 114 k-points) on 16 vCPUs, summing to 27 s.", "r²SCAN+SOC single point with band energies (40 atoms, 36 k-points, with a search for the band edges over many further k-points): 35 s on 16 vCPUs (Intel Xeon).", "Together these used 21 vCPU-minutes."]}}